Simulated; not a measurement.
{"formula": "CaBiO3", "space_group": "R3", "property": "Raman spectrum", "method": {"name": "harmonic modes at Γ, from force constants, Born charges and Raman tensors by perturbation theory in r²SCAN, with Placzek's formula for a powder's areas at 532 nm and 300 K, off resonance", "program": "The DFT code, with our own scripts for the modes, their symmetries and their areas", "known_error": "In our tests on 40 insulators, half of 110 measured Raman lines were met within 1.4%, and nine in ten within 7%; the line of largest area was the one that is measured strongest in 8 of 10 crystals (whose spectra we took from memory), and no efficiency was set against a measured one."}, "notes": ["Strongest means of largest area. Widths aren't calculated, and a narrow line may stand taller.", "Only a few kinds of bond are examined in naming a mode's motion, so it may also stretch others.", "Polar modes are given at their transverse frequencies, with only the Raman area that is scattered within about 15 cm⁻¹ of those. Their longitudinal and oblique waves scatter at other frequencies, and are left out of the lines, the total and the shares.", "The vibrations are calculated without spin–orbit coupling, which can shift them with such heavy atoms.", "Stability away from Γ wasn't calculated.", "The remaining notes are on the crystal's structure and ground state.", "The gap in r²SCAN is typically 20 to 30% too narrow, by our tests."], "caution": "Some of these results are doubtful; see the notes after them.", "structure": {"cell": {"a": 5.853, "c": 15.031}, "sites": [["Ca", "3a", 0, 0, 0], ["Ca", "3a", 0, 0, 0.2766], ["Bi", "3a", 0, 0, 0.4905], ["Bi", "3a", 0, 0, 0.78], ["O", "9b", 0.0572, 0.7138, 0.5566], ["O", "9b", 0.0695, 0.3779, 0.0656]], "relaxed_in": "r²SCAN", "starting_structure": "a calculated one from the Open Quantum Materials Database"}, "values": {"lines_allowed_by_symmetry": 18, "strongest_line_cm-1": 590, "strongest_line_percent_of_area": 33, "strongest_line_efficiency_1e-9_per_cm_per_sr": 710, "total_efficiency_1e-9_per_cm_per_sr": 2200, "lines": [{"frequency_cm-1": 102, "symmetry": "A", "area_percent_of_strongest": 21, "kinetic_energy_and_motion": "Bi 95%"}, {"frequency_cm-1": 115, "symmetry": "E", "area_percent_of_strongest": 9, "kinetic_energy_and_motion": "Bi 69%, O 21%"}, {"frequency_cm-1": 189, "symmetry": "E", "area_percent_of_strongest": 5, "kinetic_energy_and_motion": "Ca 61%, Bi 34%"}, {"frequency_cm-1": 201, "symmetry": "E", "area_percent_of_strongest": 12, "kinetic_energy_and_motion": "O 87%"}, {"frequency_cm-1": 216, "symmetry": "A", "area_percent_of_strongest": 2, "kinetic_energy_and_motion": "Ca 93%"}, {"frequency_cm-1": 235, "symmetry": "A", "area_percent_of_strongest": 6, "kinetic_energy_and_motion": "Ca 70%, O 28%"}, {"frequency_cm-1": 241, "symmetry": "E", "area_percent_of_strongest": 8, "kinetic_energy_and_motion": "Ca 54%, O 42%"}, {"frequency_cm-1": 248, "symmetry": "A", "area_percent_of_strongest": 19, "kinetic_energy_and_motion": "O 85%"}, {"frequency_cm-1": 273, "symmetry": "E", "area_percent_of_strongest": 20, "kinetic_energy_and_motion": "Ca 46%, O 45%"}, {"frequency_cm-1": 285, "symmetry": "A", "area_percent_of_strongest": 21, "kinetic_energy_and_motion": "O 88%"}, {"frequency_cm-1": 298, "symmetry": "E", "area_percent_of_strongest": 8, "kinetic_energy_and_motion": "O 91%"}, {"frequency_cm-1": 311, "symmetry": "A", "area_percent_of_strongest": 7, "kinetic_energy_and_motion": "O 82%"}, {"frequency_cm-1": 366, "symmetry": "E", "area_percent_of_strongest": 20, "kinetic_energy_and_motion": "O 99%; stretches Bi–O"}, {"frequency_cm-1": 439, "symmetry": "A", "area_percent_of_strongest": 14, "kinetic_energy_and_motion": "O 97%; stretches Bi–O"}, {"frequency_cm-1": 462, "symmetry": "E", "area_percent_of_strongest": 6, "kinetic_energy_and_motion": "O 97%; stretches Bi–O"}, {"frequency_cm-1": 495, "symmetry": "A", "area_percent_of_strongest": 14, "kinetic_energy_and_motion": "O 97%; stretches Bi–O"}, {"frequency_cm-1": 511, "symmetry": "E", "area_percent_of_strongest": 12, "kinetic_energy_and_motion": "O 96%; stretches Bi–O"}, {"frequency_cm-1": 590, "symmetry": "A", "area_percent_of_strongest": 100, "kinetic_energy_and_motion": "O 100%; stretches Bi–O"}], "optical_modes_by_where_symmetry_allows_them": {"Raman and infrared": "9A + 9E"}, "mean_electronic_permittivity": 4.69}, "ground_state": {"method": "r²SCAN", "program": "dft", "energy_above_hull_meV_per_atom": 12, "magnetic_order": "none"}, "notes_on_the_results": {"notes": ["In the vibration at 590 cm⁻¹, with the largest move of an atom taken as 0.1 Å, the first-order changes of length include −0.01 to +0.10 Å for Bi–O (2.11 to 2.42 Å long, and changing most at 2.13) and −0.09 to +0.01 Å for Ca–O (2.27 to 2.45 Å long, and changing most at 2.27).", "For the three strongest lines, the sites with at least 15% of the kinetic energy are: O2 (66%) and O1 (33%) in the A line at 590 cm⁻¹; O1 (77%) in the A line at 285 cm⁻¹; Bi2 (58%) and Bi1 (37%) in the A line at 102 cm⁻¹. An element's sites are numbered in the structure's order.", "With a least direct gap of only 2.20 eV in r²SCAN, the Raman strengths are rough, and in our test a gap of 1.2 eV gave ZnO the wrong strongest line. They grow fast as a gap narrows, so any error in the gap shows in them, and a laser of 2.33 eV that is near the real gap, or above it, gives other strengths, by resonance.", "The remaining notes are on the crystal's structure and ground state.", "Another structure of this formula, one from OQMD in space group R3 too but with its atoms arranged differently, lies 12 meV per atom below the crystal."]}, "run_times": {"this_property": ["r²SCAN DFPT Γ-point phonons, permittivity and Born charges with their ground state (10 atoms, 100 k-points, further k-points of its own for the field's response): 25 s on 16 vCPUs (AMD EPYC).", "r²SCAN DFPT Raman tensors and χ⁽²⁾ with their ground state (10 atoms, 4×4×4 k-mesh, further k-points of its own for the field's response): 29 s on 16 vCPUs (AMD EPYC).", "Together these used 14 vCPU-minutes."]}}